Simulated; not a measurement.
{"formula": "Y2Co3Ga9", "space_group": "Cmcm", "property": "plasma frequency and Fermi velocity", "method": {"name": "r²SCAN", "program": "The DFT code and BoltzTraP2 26.3.1", "known_error": "In our tests on 28 metals, its plasma frequencies missed the measured ones by 13% in the median and were mostly too high, most of all in the magnets Fe and FeSn, at 1.7 and 2.6 times the measured."}, "notes": ["BoltzTraP2 interpolated the bands from 596 irreducible k-points. The sums over the Fermi surface are at 300 K, without spin–orbit coupling. The plasma frequency is Drude's, unscreened. All electrons are taken to have one mean free path λ, which isn't calculated. Correlations that make electrons heavier are left out."], "structure": {"cell": {"a": 12.597, "b": 7.3, "c": 9.38}, "sites": [["Y", "8g", 0.1648, 0.1674, 0.25], ["Co", "4a", 0, 0, 0], ["Co", "8e", 0.3291, 0, 0], ["Ga", "4c", 0, 0.877, 0.25], ["Ga", "8f", 0, 0.3355, 0.058], ["Ga", "8g", 0.106, 0.5587, 0.25], ["Ga", "16h", 0.166, 0.1679, 0.5699]], "relaxed_in": "r²SCAN", "starting_structure": "a calculated one from the Materials Project"}, "values": {"plasma_frequency_eV": 2.9, "rms_fermi_velocity_1e5_m_per_s": 3.78, "resistivity_times_mean_free_path_1e-16_ohm_m2": 23.7, "lowest_plasma_frequency_eV": 2.19, "highest_plasma_frequency_eV": 3.26, "resistivity_times_mean_free_path_along_best_axis_1e-16_ohm_m2": 19.1, "resistivity_times_mean_free_path_along_worst_axis_1e-16_ohm_m2": 41.2}, "ground_state": {"method": "r²SCAN", "program": "dft", "energy_above_hull_meV_per_atom": 0, "magnetic_order": "none"}, "notes_on_the_results": {"notes": ["The plasma frequency is 3.26 eV along a, 3.15 along b and 2.19 along c, with a root mean square of 2.90. On their own k-mesh, these sums have 0.35 states per eV and atom at the Fermi level.", "The resistivity times λ is 19.1 × 10⁻¹⁶ Ω m² along a, 19.9 along b and 41.2 along c, with a harmonic mean of 23.7."]}, "run_times": {"this_property": ["r²SCAN single point with band energies, 7 runs (28 atoms, 128 k-points): from 33 s (bands at 40 k-points) to 2.5 min (bands at 596 k-points) on 16 vCPUs (AMD EPYC), summing to 10 min.", "BoltzTraP2, band interpolation and Boltzmann transport, 4 runs (28 atoms, 7 bands): from 2 s (40 irreducible k-points) to 4 s (596 irreducible k-points) on 4 vCPUs (AMD EPYC), summing to 12 s.", "Together these used 2.8 vCPU-hours."]}}